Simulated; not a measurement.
{"formula": "Ba3Gd2P4S16", "space_group": "Pbcn", "property": "the gap and the moments in a hybrid functional", "method": {"name": "a hybrid functional, starting from the crystal as relaxed in r²SCAN", "program": "dft", "settings": {"hybrid": "B3LYP"}, "run_in": "B3LYP", "as_run": ["The DFT code calculated the crystal as relaxed in r²SCAN, with no atom moved and in its magnetic order, in B3LYP, which has 20% exact exchange at every range, with parameters fitted to molecules."], "in_general": "Bands and any moments are made self-consistent in the hybrid from the ground state's magnetic order, with atoms held and without spin–orbit coupling. The less a crystal screens, the more exact exchange it needs. In our tests against 125 nonmagnetic solids' measured gaps, HSE06 was mostly nearer where PBE0 gave under 5 eV, which averaged 0.5 too wide. PBE0 was nearer above. Beyond 6.5 eV both fell short. The DFT code gives the levels and the moments, and our own scripts find the band edges among them."}, "notes": ["The DFT code calculated the crystal as relaxed in r²SCAN, with no atom moved and in its magnetic order, in B3LYP, which has 20% exact exchange at every range, with parameters fitted to molecules."], "structure": {"cell": {"a": 19.313, "b": 10.374, "c": 12.767}, "sites": [["Ba", "4c", 0, 0.1173, 0.25], ["Ba", "8d", 0.2275, 0.2109, 0.608], ["Gd", "8d", 0.0737, 0.3718, 0.8876], ["P", "8d", 0.1033, 0.4959, 0.1399], ["P", "8d", 0.131, 0.0616, 0.9518], ["S", "8d", 0.0176, 0.3881, 0.1004], ["S", "8d", 0.0323, 0.118, 0.9146], ["S", "8d", 0.0694, 0.32, 0.6686], ["S", "8d", 0.1464, 0.0687, 0.1117], ["S", "8d", 0.1497, 0.1158, 0.3948], ["S", "8d", 0.1526, 0.434, 0.2684], ["S", "8d", 0.1682, 0.4938, 0.5152], ["S", "8d", 0.1922, 0.2058, 0.8872]], "relaxed_in": "r²SCAN", "starting_structure": "a measured one from the Crystallography Open Database"}, "values": {"band_gap_by_B3LYP_in_eV": 3.79}, "notes_on_the_results": {"notes": ["Band gap (B3LYP): 3.79 eV, indirect, from Γ to a point near k = (0.08, 0.25, 0.17). At their nearest, the two edges' k-points lie 0.17 Å⁻¹ apart. The least direct gap is 3.84 eV, at a point near k = (0.08, 0.25, 0.17). r²SCAN's own gap is 2.59 eV, and direct, at Γ. Here k is in the reciprocal axes of the conventional cell.", "Moments in B3LYP: Gd 6.98 (6.98 before) μB, with a net moment of 0.00 μB per formula unit."]}, "run_times": {"this_calculation": ["B3LYP single point with band energies (100 atoms, 2 k-points, bands at 1 k-point, spin-polarised): 5.5 min on 32 vCPUs (AMD EPYC)."]}}